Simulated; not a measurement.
{"formula": "AlN", "space_group": "R3m", "property": "effective masses", "method": {"name": "r²SCAN without spin–orbit coupling or phonons, as the bare bands' conductivity masses, averaged over each edge's carriers at 300 K", "program": "The DFT code and BoltzTraP2 26.3.1", "known_error": "In our tests against HSE06 with spin–orbit coupling, r²SCAN's mean masses were 8% off for the electrons of 12 semiconductors and 13% off for the holes of nine, which were mostly too light."}, "notes": ["A carrier's mass is the harmonic mean over directions.", "The distance to the next band is the least at one k-point, among the states within 0.1 eV of the edge.", "Coordinates of k are in the reciprocal axes of the conventional cell.", "The remaining notes are on the crystal's structure and ground state.", "The gap in r²SCAN is typically 20 to 30% too narrow, by our tests."], "caution": "The crystal's structure or ground state is in some doubt; see the notes after the results.", "values": {"electron_mass_mₑ": 0.48, "electron_masses_by_direction_mₑ": {"in the ab plane": 0.44, "along c": 0.6}, "electron_density_of_states_mass_mₑ": 1.0, "effective_density_of_conduction_states_at_300_K_per_cm3": 2.5e+19, "conduction_bottom_at": "zone-boundary point k = (0, 0.5, 1)", "distance_to_the_next_conduction_band_eV": 0.65, "hole_mass_mₑ": 1.7, "hole_masses_by_direction_mₑ": {"in the ab plane": 4.0, "along c": 0.82}, "hole_density_of_states_mass_mₑ": 2.7, "effective_density_of_valence_states_at_300_K_per_cm3": 1.1e+20, "valence_top_at": "Γ", "distance_to_the_next_valence_band_eV": 0.0}, "structure": {"cell": {"a": 3.096, "c": 37.681}, "sites": [["Al", "3a", 0, 0, 0], ["Al", "3a", 0, 0, 0.1332], ["Al", "3a", 0, 0, 0.2664], ["Al", "3a", 0, 0, 0.5329], ["Al", "3a", 0, 0, 0.733], ["N", "3a", 0, 0, 0.0828], ["N", "3a", 0, 0, 0.216], ["N", "3a", 0, 0, 0.4828], ["N", "3a", 0, 0, 0.6829], ["N", "3a", 0, 0, 0.9496]], "relaxed_in": "r²SCAN", "starting_structure": "a calculated one from the Open Quantum Materials Database"}, "ground_state": {"method": "r²SCAN", "program": "dft", "energy_above_hull_meV_per_atom": 16, "magnetic_order": "none"}, "notes_on_the_results": {"notes": ["The remaining notes are on the crystal's structure and ground state.", "The crystal lies 16 meV per atom above another structure of this formula, a measured one (COD 9008860) in space group P6_3mc."]}, "run_times": {"this_property": ["r²SCAN single point with band energies, 2 runs (10 atoms, 121 k-points): 8 s (bands at 72 k-points) and 10 s (bands at 61 k-points) on 4 vCPUs (AMD EPYC).", "r²SCAN single point with band energies, 4 runs (10 atoms, 121 k-points): from 6 s to 9 s (both of those: bands at 320 k-points) on 16 vCPUs (AMD EPYC), summing to 31 s.", "BoltzTraP2, band interpolation and Boltzmann transport (10 atoms, 9 bands, 610 irreducible k-points): 46 s on 4 vCPUs (AMD EPYC).", "Together these used 13 vCPU-minutes."]}}